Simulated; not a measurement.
{"formula": "CsAuTl", "space_group": "P2_1/c", "property": "plasma frequency and Fermi velocity", "method": {"name": "r²SCAN", "program": "The DFT code and BoltzTraP2 26.3.1", "known_error": "In our tests on 28 metals, its plasma frequencies missed the measured ones by 13% in the median and were mostly too high, most of all in the magnets Fe and FeSn, at 1.7 and 2.6 times the measured."}, "notes": ["BoltzTraP2 interpolated the bands from 7224 irreducible k-points. The sums over the Fermi surface are at 300 K, without spin–orbit coupling. The plasma frequency is Drude's, unscreened. All electrons are taken to have one mean free path λ, which isn't calculated. Correlations that make electrons heavier are left out."], "structure": {"cell": {"a": 6.859, "b": 7.756, "c": 9.334, "beta": 114.59}, "sites": [["Cs", "4e", 0.1914, 0.1105, 0.3956], ["Au", "4e", 0.3994, 0.6501, 0.2829], ["Tl", "4e", 0.2781, 0.597, 0.5433]], "relaxed_in": "r²SCAN", "starting_structure": "a calculated one from the Alexandria database"}, "values": {"plasma_frequency_eV": 2.0, "rms_fermi_velocity_1e5_m_per_s": 3.42, "resistivity_times_mean_free_path_1e-16_ohm_m2": 45.0, "lowest_plasma_frequency_eV": 1.62, "highest_plasma_frequency_eV": 2.31, "resistivity_times_mean_free_path_along_best_axis_1e-16_ohm_m2": 35.2, "resistivity_times_mean_free_path_along_worst_axis_1e-16_ohm_m2": 61.3}, "ground_state": {"method": "r²SCAN", "program": "dft", "energy_above_hull_meV_per_atom": 42, "magnetic_order": "none"}, "notes_on_the_results": {"notes": ["The plasma frequency is 2.31 eV at 6° from the normal to the ab plane, 1.99 along b and 1.62 at 6° from a, with a root mean square of 2.00. On their own k-mesh, these sums have 0.49 states per eV and atom at the Fermi level.", "The resistivity times λ is 35.2 × 10⁻¹⁶ Ω m² at 6° from the normal to the ab plane, 45.4 along b and 61.3 at 6° from a, with a harmonic mean of 45.0."]}, "run_times": {"this_property": ["r²SCAN single point with band energies, 17 runs (12 atoms, 120 k-points): from 9 s (bands at 56 k-points) to 2.7 min (bands at 982 k-points) on 16 vCPUs, summing to 17 min.", "BoltzTraP2, band interpolation and Boltzmann transport, 5 runs (12 atoms, 5 bands): from 3 s (144 irreducible k-points) to 29 s (2,508 irreducible k-points) on 4 vCPUs (AMD EPYC), summing to 46 s.", "BoltzTraP2, band interpolation and Boltzmann transport (12 atoms, 5 bands, 7,224 irreducible k-points): 2.2 min on 32 vCPUs (AMD EPYC).", "Together these used 5.6 vCPU-hours."]}}